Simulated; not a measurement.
{"formula": "C14H14N2S3", "space_group": "P-1", "property": "orbital make-up of the electronic states", "method": {"name": "r²SCAN+rVV10, with Löwdin's projections of the states", "program": "our DFT code", "known_error": "In our tests on 61 crystals, our DFT code and VASP agreed within 0.05 eV on a centre and 1 point on a share nine times in ten, but another choice of orbitals often changes a share by 10 to 60% of itself, and typically moves a centre by 0.1 eV, or by 0.3 for an early metal's d and 0.7 for a metal's p."}, "notes": ["Our DFT code projects the states on free atoms' orbitals, made orthogonal by Löwdin's method, and our own script averages over energy, so counts and shares are approximate.", "A shell's centre is the mean energy of the middle 80% of its filled states, over all its element's atoms, and its marks are the means around their 10% and 90% points. Its count includes its share of the bonds, so a formally empty shell has one too.", "Energies are from the valence-band top, and states are counted down to −12 eV. A shell may have gaps between its marks, so its centre is a mean and needn't be a level. Weight in a distant band can pull a mark far out, and the centre too.", "The shares of the highest filled and the lowest empty state are means over any states that are degenerate with them. Those within 0.3 eV can differ, since a flatter band nearby can outweigh that state.", "The rest of the states lies in shells that aren't named, such as most elements' outer s, or in no orbital, as between the atoms.", "The remaining notes are on the crystal's structure and ground state.", "In a crystal of molecules, the gap in r²SCAN+rVV10 was typically 35 to 45% narrower than by G₀W₀ in our tests."], "caution": "Some of these results are doubtful; see the notes after them.", "structure": {"cell": {"a": 7.749, "b": 9.475, "c": 10.587, "alpha": 65.81, "beta": 77.78, "gamma": 79.19}, "sites": [["C", "2i", 0.0408, 0.2261, 0.4607], ["C", "2i", 0.047, 0.8138, 0.6197], ["C", "2i", 0.0274, 0.3024, 0.9925], ["C", "2i", 0.0535, 0.6782, 0.4709], ["C", "2i", 0.0937, 0.1437, 0.0504], ["C", "2i", 0.1048, 0.3752, 0.8567], ["C", "2i", 0.2238, 0.7574, 0.6339], ["C", "2i", 0.2212, 0.0965, 0.9587], ["C", "2i", 0.231, 0.623, 0.4835], ["C", "2i", 0.2325, 0.1688, 0.4786], ["C", "2i", 0.2863, 0.8257, 0.1341], ["C", "2i", 0.3116, 0.9412, 0.9863], ["C", "2i", 0.3168, 0.6618, 0.5656], ["C", "2i", 0.4073, 0.2604, 0.2068], ["H", "2i", 0.0127, 0.3546, 0.5919], ["H", "2i", 0.0259, 0.1119, 0.3273], ["H", "2i", 0.0742, 0.6387, 0.9529], ["H", "2i", 0.0471, 0.0639, 0.1545], ["H", "2i", 0.0782, 0.4949, 0.787], ["H", "2i", 0.1611, 0.7758, 0.1586], ["H", "2i", 0.2435, 0.0713, 0.5794], ["H", "2i", 0.2826, 0.8822, 0.2061], ["H", "2i", 0.2888, 0.7875, 0.6992], ["H", "2i", 0.2992, 0.2609, 0.4778], ["H", "2i", 0.3007, 0.5493, 0.4284], ["H", "2i", 0.3937, 0.7308, 0.1544], ["H", "2i", 0.4538, 0.6164, 0.5789], ["H", "2i", 0.4514, 0.6723, 0.9891], ["N", "2i", 0.4063, 0.9145, 0.88], ["N", "2i", 0.4849, 0.7677, 0.9004], ["S", "2i", 0.2579, 0.2506, 0.7991], ["S", "2i", 0.3276, 0.4411, 0.1931], ["S", "2i", 0.3663, 0.09, 0.3555]], "relaxed_in": "r²SCAN+rVV10", "starting_structure": "a measured one from the Crystallography Open Database"}, "values": {"filled_shells": {"C 2p": {"electrons_per_atom": 2.8, "centre_eV": -5.1, "lower_mark_eV": -9.3, "upper_mark_eV": -1.4}, "H 1s": {"electrons_per_atom": 0.7, "centre_eV": -6.11, "lower_mark_eV": -9.9, "upper_mark_eV": -3.4}, "N 2p": {"electrons_per_atom": 3.3, "centre_eV": -5.66, "lower_mark_eV": -10.6, "upper_mark_eV": -1.1}, "S 3p": {"electrons_per_atom": 4.0, "centre_eV": -2.79, "lower_mark_eV": -6.6, "upper_mark_eV": -0.5}}, "shares_within_0.3_eV_of_the_valence_band_top_percent": {"S 3p": 39, "C 2p": 35, "N 2p": 24, "H 1s": 1, "the rest": 1}, "shares_within_0.3_eV_of_the_conduction_band_bottom_percent": {"C 2p": 57, "S 3p": 22, "N 2p": 14, "H 1s": 3, "the rest": 5}, "shares_of_the_highest_filled_state_percent": {"C 2p": 39, "S 3p": 33, "N 2p": 26, "H 1s": 1, "the rest": 1}, "shares_of_the_lowest_empty_state_percent": {"C 2p": 56, "S 3p": 21, "N 2p": 15, "H 1s": 4, "the rest": 5}}, "ground_state": {"method": "r²SCAN+rVV10", "program": "our DFT code", "energy_above_hull_meV_per_atom": 211, "magnetic_order": "none"}, "notes_on_the_results": {"notes": ["What a shell has below the lowest energy that is counted, as in the 2s bands of N, O and F, is left out, so its count can be short. That limit may run through a band here, so the marks and centres of N 2p may depend on it.", "The remaining notes are on the crystal's structure and ground state.", "Its volume ends 7% smaller than in the measured structure from which it began. The calculation leaves out thermal and zero-point expansion."]}, "run_times": {"this_property": ["Our DFT code, r²SCAN+rVV10 single point with density of states (66 atoms, 36 k-points, 336-point k-mesh for the density of states): 2.6 min on 16 vCPUs (AMD EPYC)."]}}